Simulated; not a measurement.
{"formula": "Sc2MoCr", "space_group": "P4mm", "property": "altermagnetism and spin splitting", "method": {"name": "r²SCAN", "program": "dft", "known_error": "Its classing of a given order agreed with a second analysis for all 137 antiferromagnets in our tests, so it is as sure as the calculated order and structure."}, "notes": ["The remaining notes are on the crystal's structure and ground state.", "r²SCAN puts the magnetic metals Cr, Fe and Co too low in energy beside many of their compounds, so one that has been made can seem unstable, most of all where that element is among its competing phases.", "r²SCAN can give a metal moments that are too large, or that the real one lacks, and can choose the wrong order."], "structure": {"cell": {"a": 3.149, "c": 7.541}, "sites": [["Sc", "1a", 0, 0, 0], ["Sc", "1b", 0.5, 0.5, 0.3527], ["Mo", "1a", 0, 0, 0.5955], ["Cr", "1b", 0.5, 0.5, 0.7652]], "relaxed_in": "r²SCAN", "starting_structure": "a calculated one from the Alexandria database"}, "values": {"is_altermagnet": false, "largest_spin_moment_within_a_sphere_μB": 1.49}, "ground_state": {"method": "r²SCAN", "program": "dft", "energy_above_hull_meV_per_atom": 184, "magnetic_order": "antiferromagnetic"}, "notes_on_the_results": {"notes": ["In the calculated order, spins are parallel out to 7.04 Å, and opposed in all of the Cr–Cr pairs at 7.54 Å and in all at 8.17 Å. The real crystal's pattern can be another.", "It isn't an altermagnet, since a translation takes one spin's atoms to the other's, which makes the two spins' bands the same at every k-point. None of the orders that were searched is one."]}}